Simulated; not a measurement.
{"formula": "K3NaTh2O6", "space_group": "C2/c", "property": "point defect", "of": {"defect": "K on Na's site"}, "method": {"name": "HSE06 supercell at one k-point, with the atoms held where r²SCAN left them after a search in PBEsol, and corrected for its size", "program": "VASP 6.6.1, with our DFT code for the band gap and the permittivities, and pydefect 0.10.1 for the correction"}, "notes": ["Charges from +2 to −2 were calculated, in a supercell of 72 atoms whose images lie 10.9 Å apart. There, at one mean-value k-point, away from Γ, VASP relaxed 16 defect structures with PBEsol, and then, with r²SCAN, the best at each charge that the defect held. A relaxation stops, often at its first step in the second functional, once it is predicted to gain under 4 meV more in the first or 8 meV in the second, and that gain is counted. One that runs out of steps may have up to 50 meV left. The size correction (after Kumagai and Oba) uses a static permittivity of 8.9 to 14.8 by axis.", "An electron that might trap itself beside it wasn't sought.", "The remaining notes are on the crystal's structure and ground state.", "The gap in r²SCAN is typically 20 to 30% too narrow, by our tests.", "With spin–orbit coupling a gap in r²SCAN is usually too narrow, so it needn't be nearer the real one than the gap without."], "caution": "Some of these results are doubtful; see the notes after them.", "structure": {"cell": {"a": 6.292, "b": 10.904, "c": 12.613, "beta": 99.54}, "sites": [["K", "4c", 0.25, 0.25, 0], ["K", "8f", 0.2326, 0.0776, 0.4998], ["Na", "4e", 0, 0.9164, 0.25], ["Th", "4e", 0, 0.2506, 0.25], ["Th", "4e", 0, 0.5833, 0.25], ["O", "8f", 0.0991, 0.4166, 0.1517], ["O", "8f", 0.151, 0.2671, 0.6521], ["O", "8f", 0.1503, 0.0995, 0.1527]], "relaxed_in": "r²SCAN", "starting_structure": "a measured one from the Crystallography Open Database"}, "values": {"stable_charges": null, "transition_levels": null}, "ground_state": {"method": "r²SCAN", "program": "our DFT code", "energy_above_hull_meV_per_atom": 3, "magnetic_order": "none"}, "notes_on_the_results": {"notes": ["VASP then ran HSE06 on two of the defect's structures and on the perfect cell, with the atoms held. Those are the states that were stable in r²SCAN or might become so, and the hybrid hasn't tested any other charge. The valence-band top is the perfect cell's highest level, moved by r²SCAN's step from its k-point to the true top, and the gap of 5.3 eV is HSE06's by our DFT code. These values leave out spin–orbit coupling, which narrows the ground state's gap by 0.22 eV.", "Its levels in HSE06 aren't settled, since the study in r²SCAN, with self-interaction taken out, traps a hole on it, and the hybrid binds it less than that study does, and by under 0.6 eV if at all, on a structure from that study.", "Counting from the valence-band top, the study from r²SCAN's energies, in the same gap, has (+1/0) at 0.57 eV. That study's energy at a charge of +1 isn't plain r²SCAN's, whose self-interaction tends to spread a carrier. The trapped hole's energy is taken from its orbital, as calculated in the same structure without that carrier. Not all of that study's levels are settled.", "These further numbers aren't settled. By HSE06's own states, at +1 and 0, (+1/0) lies 0.14 eV above the valence-band top. The energy of so spread a hole depends on the cell. At its one k-point, the perfect crystal's highest filled level lies 0.05 eV below the valence-band top, and the hole gains up to 0.10 eV by exchange with itself."], "on_the_method": {"known_error": "This sort of defect wasn't checked systematically, but donors' levels deeper than 0.1 eV were 0.3 eV from measured ones on average, and anion vacancies' 0.5 eV."}}, "run_times": {"this_property": ["Our DFT code, r²SCAN single point (24 atoms, 30 k-points): 11 s on 4 vCPUs (AMD EPYC).", "Our DFT code, HSE06 single point with band energies (24 atoms, 12 k-points, bands at 1 k-point): 1.8 min on 16 vCPUs (Intel Xeon).", "Our DFT code, r²SCAN single point with band energies (24 atoms, 50 k-points, bands at 4 k-points): 15 s on 16 vCPUs (Intel Xeon).", "Our DFT code, r²SCAN DFPT Γ-point phonons, permittivity and Born charges with their ground state (24 atoms, 30 k-points, further k-points of its own for the field's response): 64 s on 16 vCPUs (AMD EPYC).", "pydefect, finite-size charge corrections, 17 runs: 2 to 4 s each on 4 vCPUs (AMD EPYC), summing to 41 s.", "Its runs, timed or not, include those on the perfect crystal, and the semilocal search for the defect's structures."]}}